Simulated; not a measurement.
{"formula": "Sr4CoRe2O12", "space_group": "R-3m", "property": "phonon spectrum", "method": {"name": "harmonic phonons by finite displacements in r²SCAN+U", "program": "Our DFT code for the forces and phonopy 4.13 for the interpolation, with our own scripts for the force constants and sums", "known_error": "In our tests of r²SCAN, 11 of 136 crystals with a measured structure had an imaginary mode, and in 7 crystals whose lowest mode was at 20i to 73i cm⁻¹, VASP's lay within 9 cm⁻¹ of it."}, "notes": ["The force constants are from frozen waves at 6 distinct wavevectors, on a superlattice that is at least 11 Å across.", "Its magnetic state has less symmetry than its space group, as has any distortion that comes with it, which can split modes, and where it makes two kinds of one named point, the softer is listed.", "The LO–TO splitting is from Born charges and ε∞ found by perturbation theory in our DFT code with PBEsol+U, on the crystal as relaxed in PBEsol+U, with a U of 3.32 eV on Co, so the longitudinal modes and the highest frequency are less sure than the rest.", "The zone's boundary is listed only where a wave doubles the cell.", "The dispersion's lines are in the reciprocal axes of the conventional cell, and run from Γ up to the wave that doubles the primitive cell. A point with * is interpolated, which is least sure for the lowest branches, and can make a real mode imaginary. At ζ = 0 the longitudinal modes have their shift for that direction. The moments make some equivalent directions unlike. Each line is only one of those, and its indices don't say which.", "A negative frequency is an imaginary one.", "Wavevectors q are in the reciprocal axes of the conventional cell.", "The values leave out spin–orbit coupling.", "The remaining notes are on the crystal's structure and ground state.", "In our tests on oxides, the gap in r²SCAN with a U missed measured ones by 0.5 eV on average, and was about as often too wide as too narrow.", "r²SCAN+U can choose the wrong magnetic order, or give one to a crystal that really has none."], "caution": "Some of these results are doubtful; see the notes after them.", "values": {"has_imaginary_modes": true, "most_imaginary_frequency_cm-1": -106, "most_imaginary_at": "Γ", "highest_frequency_cm-1": 863, "optical_frequencies_at_gamma_cm-1": [-106, -53, -53, 86, 86, 94, 94, 96, 106, 106, 111, 111, 119, 119, 119, 129, 129, 132, 132, 140, 158, 182, 236, 238, 241, 241, 242, 242, 260, 261, 308, 308, 318, 318, 318, 429, 445, 445, 450, 450, 459, 461, 565, 565, 638, 638, 665, 680, 680, 695, 695, 784, 852, 861], "frequencies_at_zone_boundary_cm-1": {"q = (0, 0, 3/2)": [-76, -76, -58, -36, 36, 36, 56, 56, 83, 106, 106, 112, 113, 113, 116, 116, 123, 123, 125, 125, 134, 134, 141, 162, 203, 222, 222, 231, 245, 246, 246, 264, 264, 309, 309, 328, 328, 418, 419, 437, 438, 455, 456, 456, 467, 565, 565, 638, 638, 681, 681, 695, 695, 765, 788, 859, 863], "q = (1/2, 0, 1/2)": [-57, 72, 73, 74, 78, 80, 85, 93, 95, 104, 105, 109, 114, 117, 124, 127, 134, 150, 151, 153, 157, 171, 200, 200, 204, 225, 229, 234, 248, 261, 263, 272, 286, 325, 326, 361, 380, 412, 419, 424, 429, 430, 450, 464, 475, 559, 586, 624, 632, 664, 679, 700, 748, 751, 801, 841, 847], "q = (0, 1/2, 1)": [-41, 75, 75, 76, 79, 85, 89, 90, 94, 98, 100, 111, 112, 114, 127, 130, 130, 135, 153, 159, 162, 164, 171, 200, 218, 224, 231, 232, 251, 255, 263, 287, 288, 326, 348, 358, 368, 403, 412, 429, 435, 439, 440, 470, 471, 559, 625, 625, 633, 633, 679, 700, 741, 765, 792, 843, 845]}, "dispersion_cm-1": {"(ζ, 0, 0)": {"ζ = 0": [-106, -53, -53, 0, 0, 0, 86, 89, 94, 94, 96, 106, 106, 111, 111, 119, 119, 129, 129, 132, 132, 140, 158, 160, 182, 236, 238, 241, 242, 242, 253, 261, 262, 308, 318, 318, 318, 412, 429, 445, 446, 450, 450, 459, 461, 565, 565, 638, 657, 665, 680, 680, 695, 778, 784, 852, 861], "ζ = 3/4*": [-74, 38, 55, 57, 75, 82, 85, 93, 96, 102, 104, 107, 110, 116, 118, 125, 128, 128, 132, 137, 143, 148, 156, 166, 222, 226, 229, 236, 248, 250, 251, 266, 296, 311, 328, 336, 345, 412, 413, 432, 443, 446, 454, 459, 469, 561, 584, 635, 636, 666, 679, 698, 714, 765, 789, 850, 854], "ζ = 3/2": [-41, 75, 75, 76, 79, 85, 89, 90, 94, 98, 100, 111, 112, 114, 127, 130, 130, 135, 153, 159, 162, 164, 171, 200, 218, 224, 231, 232, 251, 255, 263, 287, 288, 326, 348, 358, 368, 403, 412, 429, 435, 439, 440, 470, 471, 559, 625, 625, 633, 633, 679, 700, 741, 765, 792, 843, 845]}, "(ζ, ζ, 0)": {"ζ = 0": [-106, -53, -53, 0, 0, 0, 86, 90, 94, 94, 96, 106, 106, 111, 111, 119, 119, 129, 129, 132, 132, 140, 158, 159, 182, 236, 238, 241, 242, 242, 254, 261, 263, 308, 318, 318, 318, 414, 429, 445, 445, 450, 450, 459, 461, 565, 565, 638, 657, 666, 680, 680, 695, 777, 784, 852, 861], "ζ = 1/3*": [71, 74, 75, 83, 84, 88, 94, 100, 101, 104, 105, 110, 117, 122, 128, 134, 137, 139, 154, 156, 156, 161, 180, 195, 215, 226, 231, 233, 250, 272, 282, 283, 295, 326, 347, 357, 373, 380, 405, 420, 437, 445, 451, 468, 470, 571, 585, 622, 629, 655, 689, 691, 756, 776, 778, 840, 843], "ζ = 1/2": [-41, 75, 75, 76, 79, 85, 89, 90, 94, 98, 100, 111, 112, 114, 127, 130, 130, 135, 153, 159, 162, 164, 171, 200, 218, 224, 231, 232, 251, 255, 263, 287, 288, 326, 348, 358, 368, 403, 412, 429, 435, 439, 440, 470, 471, 559, 625, 625, 633, 633, 679, 700, 741, 765, 792, 843, 845]}, "(0, 0, ζ)": {"ζ = 0": [-106, -53, -53, 0, 0, 0, 85, 86, 94, 94, 96, 106, 111, 111, 119, 119, 119, 129, 129, 132, 132, 138, 150, 158, 182, 238, 241, 241, 242, 242, 242, 260, 261, 308, 308, 318, 318, 406, 429, 445, 445, 450, 450, 459, 461, 565, 565, 638, 638, 680, 680, 695, 695, 760, 784, 859, 861], "ζ = 3/4*": [-95, -67, -67, 26, 26, 50, 69, 69, 79, 98, 108, 108, 113, 113, 114, 120, 120, 128, 128, 133, 133, 134, 143, 160, 193, 229, 229, 235, 244, 245, 245, 263, 263, 309, 309, 323, 323, 410, 426, 440, 440, 454, 454, 456, 465, 565, 565, 638, 638, 680, 681, 695, 695, 762, 786, 859, 862], "ζ = 3/2": [-76, -76, -58, -36, 36, 36, 56, 56, 83, 106, 106, 112, 113, 113, 116, 116, 123, 123, 125, 125, 134, 134, 141, 162, 203, 222, 222, 231, 245, 246, 246, 264, 264, 309, 309, 328, 328, 418, 419, 437, 438, 455, 456, 456, 467, 565, 565, 638, 638, 681, 681, 695, 695, 765, 788, 859, 863]}}, "density_of_states": {"bin_width_cm-1": 50, "percent_of_modes": [1, 13, 19, 6, 9, 7, 5, 3, 9, 5, 0, 3, 4, 5, 1, 4, 2, 1], "percent_imaginary": 1.6}, "mean_frequency_cm-1": null, "zero_point_energy_meV_per_atom": null, "vibrational_entropy_J_per_K_mol_atoms": null, "isochoric_heat_capacity_J_per_K_mol_atoms": null}, "structure": {"cell": {"a": 5.54, "c": 26.85}, "sites": [["Sr", "6c", 0, 0, 0.1326], ["Sr", "6c", 0, 0, 0.2918], ["Co", "3a", 0, 0, 0], ["Re", "6c", 0, 0, 0.4209], ["O", "18h", 0.1584, 0.8416, 0.623], ["O", "18h", 0.1623, 0.8377, 0.4564]], "relaxed_in": "r²SCAN+U (U = 2.3 eV on Co)", "starting_structure": "a calculated one from the Open Quantum Materials Database"}, "ground_state": {"method": "r²SCAN+U", "program": "our DFT code", "energy_above_hull_meV_per_atom": 0, "magnetic_order": "antiferromagnetic"}, "notes_on_the_results": {"notes": ["There are imaginary modes at 6 of the 6 wavevectors that were calculated. The lowest calculated mode is 106i cm⁻¹ at Γ. It has 100% of its kinetic energy on O, and moves the atoms mostly perpendicular to c. O moves furthest. So the crystal would distort at 0 K, unless zero-point motion prevents it. Heat can make such a structure stable, which harmonic phonons can't show.", "The optical frequencies at Γ are without the shift of the longitudinal modes, which takes none above the highest.", "The sums over the modes don't count as values, since they need every mode to be real. With every imaginary mode, which is 1.6% of all, taken as a real one of the same size, the sums over the zone give a mean frequency of 320 cm⁻¹, a zero-point energy of 59.4 meV per atom, and at 298 K an entropy of 24.7 and a heat capacity of 19.8 J/(K·mol of atoms). The lowest gap in the spectrum runs from 475 to 558 cm⁻¹.", "The forces are those of its calculated antiferromagnetic order at 0 K."]}, "run_times": {"this_property": ["Our DFT code, r²SCAN+U single point, 151 runs (spin-polarised): from 31 s (38 atoms, 60 k-points) to 3.2 min (76 atoms, 30 k-points) on 16 vCPUs, summing to 4.3 h.", "Our DFT code, PBEsol+U single point, 2 runs (38 atoms, 16 k-points, spin-polarised): 21 to 25 s each on 4 vCPUs (AMD EPYC).", "Our DFT code, PBEsol+U single point (38 atoms, 80 k-points, spin-polarised): 34 s on 16 vCPUs (AMD EPYC).", "Our DFT code, PBEsol+U search for the lowest filling of the orbitals (38 atoms, 9 k-points, spin-polarised, light settings): 1.9 min on 4 vCPUs (AMD EPYC).", "Our DFT code, PBEsol+U relaxation (38 atoms, 16 k-points, spin-polarised, 11 steps): 30 s on 16 vCPUs (AMD EPYC).", "Our DFT code, PBEsol+U single point with band energies, 2 runs (38 atoms, 80 k-points, spin-polarised): 42 s (bands at 5 k-points) and 48 s (bands at 42 k-points) on 16 vCPUs (AMD EPYC).", "Our DFT code, PBEsol+U DFPT permittivity and Born charges with their ground state (38 atoms, 60 k-points, further k-points of its own for the field's response, spin-polarised): 11 min on 16 vCPUs (AMD EPYC).", "phonopy, phonon spectrum and thermal properties from given force constants (19 atoms): 11 s on 4 vCPUs (AMD EPYC).", "phonopy, phonon density of states from given force constants (19 atoms): 5 s on 4 vCPUs (AMD EPYC).", "phonopy, phonon dispersion from given force constants (19 atoms): 2 s on 4 vCPUs (AMD EPYC).", "Together these used 73 vCPU-hours."]}}